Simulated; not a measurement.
{"formula": "AuSi", "space_group": "Cmcm", "property": "Bader charges", "method": {"name": "r²SCAN, with Bader's analysis of the density", "program": "our DFT code", "known_error": "In our tests on over 100 crystals, our DFT code's and VASP's mean charges of an element differed by 0.01 e in the median, and by about 0.3 e at most, in perchlorates, where our DFT code's match a calculation with all the electrons."}, "notes": ["A Bader charge is not an oxidation state: in a salt it's usually smaller, and in an alloy it also counts how the atoms share the space.", "Our own script averages the atoms' charges, and gives any maximum of the density on a bond between two like atoms of a non-metal or metalloid to those atoms.", "Electrons between the atoms, as in an electride, count as an atom's unless the density has a maximum there.", "The values leave out spin–orbit coupling."], "structure": {"cell": {"a": 8.036, "b": 9.312, "c": 4.705}, "sites": [["Au", "8g", 0.2146, 0.1708, 0.25], ["Si", "8g", 0.1484, 0.9133, 0.25]], "relaxed_in": "r²SCAN", "starting_structure": "a calculated one from the Open Quantum Materials Database"}, "values": {"mean_charges_e": {"Au": -0.71, "Si": 0.71}, "mean_basin_volumes_Å3": {"Au": 27.8, "Si": 14.8}}, "ground_state": {"method": "r²SCAN", "program": "our DFT code", "energy_above_hull_meV_per_atom": 1, "magnetic_order": "none"}, "notes_on_the_results": {"notes": ["The basins leave out 3% of the cell, where the density is under 0.001 electrons per bohr³."]}, "run_times": {"this_property": ["Our DFT code, r²SCAN single point with Bader charges (8 atoms, 512 k-points): 20 s on 4 vCPUs (AMD EPYC)."]}}